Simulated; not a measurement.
{"formula": "C30H26N8NiO4S6", "space_group": "P-1", "property": "relaxed structure and formation energy", "method": {"name": "r²SCAN+rVV10", "program": "dft", "known_error": "On molecular and organic crystals with hydrogen in our tests, none with a Hubbard U, it put 14 formation energies 0.1 eV per atom below their measured enthalpies, and made volumes 5% too small, on average. Its competing phases and elements may have used any of our builds. Put on one zero, their energies agreed within 0.13 meV per atom in nine of ten, but about one magnetic run in fifty ended in another state."}, "notes": ["The hull is built from a list of measured and predicted phases of these elements, in the same method. Most of those were relaxed by a learned potential and then loosely by DFT, which in a few left the potential's cell as it was.", "In our tests the cohesive energies of 22 transition metals missed by 0.4 eV per atom on average, and a compound carries its elements' errors in proportion.", "The formation energy leaves out zero-point energy, which matters with so much hydrogen.", "The cohesive energy is relative to free atoms, and not to free molecules.", "An organic compound can lie far above the hull and still keep, since its bonds change only over high barriers.", "The groups are judged by their atoms' distances, and leave out bonds to metals.", "A label such as C1 counts that element's sites, in the structure's order.", "Our list of phases has no other structure of this formula, so none was compared."], "caution": "Some of these results are doubtful; see the notes after them.", "values": {"formation_energy_eV_per_atom": -0.02, "energy_above_hull_meV_per_atom": 312, "cohesive_energy_eV_per_atom": 4.89, "band_gap_eV": 0.39, "gap_is_direct": true, "least_direct_gap_eV": 0.39, "density_g_per_cm3": 1.68, "volume_Å3_per_atom": 10.71, "magnetic_order": "none", "covalent_groups_of_non_metals_per_formula_unit": {"C2N2S3": 2, "C13H13N2O2": 2}, "dimensions_of_bonding": 0, "is_polar": false, "nearest_neighbours_Å": {"C–H": 1.08, "O–N": 1.23, "C–N": 1.32, "C–C": 1.37, "N–S": 1.65, "C–S": 1.73, "Ni–S": 2.17}, "neighbours": {"Ni": "4 S (2 at 2.17 and 2 at 2.20 Å) [NiS₄ square, angles 87 to 93°]", "C1 and C6": "1 N at 1.32 Å, 1 C at 1.44 Å (N–C–C 113 to 114°) and 1 S at 1.73 Å", "C2": "2 H at 1.09 Å (109° apart), 1 N at 1.49 Å and 1 C at 1.50 Å (N–C–C 113°)", "C3, C5, C8, C10, C11 and C14": "1 H at 1.08 to 1.09 Å and 2 C at 1.37 to 1.40 Å (C–C–C 118 to 121°)", "C4 and C15": "3 C at 1.39 to 1.50 Å", "C7 and C12": "1 H at 1.08 Å, 1 N at 1.35 Å and 1 C at 1.37 to 1.38 Å (N–C–C 121°)", "C9": "2 C at 1.39 Å and 1 N at 1.46 Å", "C13": "3 H (2 at 1.09 and 1 at 1.10 Å) and 1 C at 1.48 Å", "O1 and O2": "1 N at 1.23 Å", "N1 and N4": "1 C at 1.32 Å and 1 S at 1.65 Å (C–N–S 107°)", "N2": "3 C (2 at 1.35 and 1 at 1.49 Å)", "N3": "2 O at 1.23 Å (124° apart) and 1 C at 1.46 Å", "H1, H2, H3, H4, H5, H6, H7, H8, H9, H10, H11, H12 and H13": "1 C at 1.08 to 1.10 Å", "S1 and S3": "1 C at 1.73 Å and 1 Ni at 2.17 to 2.20 Å (C–S–Ni 103°)", "S2": "2 N at 1.65 Å (99° apart)"}, "lowest_mixture_of_other_formulas": [{"formula": "C", "share_of_atoms": 0.369}, {"formula": "NH4CH2O2N", "space_group": "Ibam", "share_of_atoms": 0.293, "formation_energy_eV_per_atom": -0.731, "structure_is_from": "the Materials Project"}, {"formula": "(NH4)2S", "space_group": "Fm-3m", "share_of_atoms": 0.159, "formation_energy_eV_per_atom": -0.377, "structure_is_from": "OQMD"}, {"formula": "(NH4)2S5", "space_group": "P2_1/c", "share_of_atoms": 0.117, "formation_energy_eV_per_atom": -0.3, "structure_is_from": "the Materials Project"}, {"formula": "NiS2", "space_group": "Pa-3", "share_of_atoms": 0.04, "formation_energy_eV_per_atom": -0.46, "structure_is_from": "the Materials Project"}, {"formula": "C3H6N6", "space_group": "P2_1/c", "share_of_atoms": 0.022, "formation_energy_eV_per_atom": -0.23}], "energy_above_that_mixture_meV_per_atom": 312}, "structure": {"cell": {"a": 7.718, "b": 10.849, "c": 10.705, "alpha": 72.31, "beta": 74.02, "gamma": 74.08}, "sites": [["Ni", "1a", 0, 0, 0], ["C", "2i", 0.0683, 0.2659, 0.8095], ["C", "2i", 0.0799, 0.2856, 0.2016], ["C", "2i", 0.119, 0.0399, 0.2788], ["C", "2i", 0.1457, 0.1563, 0.2938], ["C", "2i", 0.1721, 0.9195, 0.3656], ["C", "2i", 0.2285, 0.1724, 0.7643], ["C", "2i", 0.2246, 0.4546, 0.0295], ["C", "2i", 0.2273, 0.1518, 0.3967], ["C", "2i", 0.2515, 0.9183, 0.4676], ["C", "2i", 0.2805, 0.0323, 0.485], ["C", "2i", 0.3455, 0.4971, 0.9128], ["C", "2i", 0.3394, 0.2342, 0.0168], ["C", "2i", 0.396, 0.5495, 0.2793], ["C", "2i", 0.4631, 0.2726, 0.9001], ["C", "2i", 0.4691, 0.4061, 0.8446], ["O", "2i", 0.2593, 0.6946, 0.554], ["O", "2i", 0.3771, 0.7917, 0.6499], ["N", "2i", 0.0642, 0.3889, 0.7365], ["N", "2i", 0.2231, 0.3247, 0.0801], ["N", "2i", 0.3003, 0.793, 0.5632], ["N", "2i", 0.3405, 0.2266, 0.6558], ["H", "2i", 0.0357, 0.7204, 0.8351], ["H", "2i", 0.0374, 0.3664, 0.2513], ["H", "2i", 0.0527, 0.0434, 0.1999], ["H", "2i", 0.1271, 0.5206, 0.0868], ["H", "2i", 0.1492, 0.829, 0.3562], ["H", "2i", 0.2465, 0.242, 0.4101], ["H", "2i", 0.2663, 0.5526, 0.2539], ["H", "2i", 0.3387, 0.027, 0.568], ["H", "2i", 0.3436, 0.6021, 0.8751], ["H", "2i", 0.3301, 0.132, 0.0617], ["H", "2i", 0.3632, 0.6138, 0.3471], ["H", "2i", 0.4487, 0.4482, 0.3309], ["H", "2i", 0.4454, 0.803, 0.1477], ["S", "2i", 0.0977, 0.7868, 0.0527], ["S", "2i", 0.2507, 0.3858, 0.6157], ["S", "2i", 0.2614, 0.0082, 0.8528]], "relaxed_in": "r²SCAN+rVV10", "before_relaxation": {"source": "a measured one from the Crystallography Open Database", "space_group": "P-1", "cell": {"a": 8.097, "b": 10.855, "c": 10.855, "alpha": 72.18, "beta": 73.52, "gamma": 73.52}, "sites": [["Ni", "1a", 0, 0, 0], ["C", "2i", 0.0661, 0.264, 0.809], ["C", "2i", 0.0878, 0.2798, 0.1998], ["C", "2i", 0.1227, 0.0356, 0.2823], ["C", "2i", 0.1492, 0.1517, 0.293], ["C", "2i", 0.1718, 0.9185, 0.3679], ["C", "2i", 0.2202, 0.1706, 0.767], ["C", "2i", 0.227, 0.4484, 0.0323], ["C", "2i", 0.232, 0.1466, 0.3914], ["C", "2i", 0.2509, 0.9165, 0.4638], ["C", "2i", 0.2821, 0.0276, 0.4795], ["C", "2i", 0.3445, 0.4917, 0.9187], ["C", "2i", 0.3447, 0.2322, 0.0193], ["C", "2i", 0.4021, 0.5499, 0.2709], ["C", "2i", 0.4641, 0.2734, 0.9051], ["C", "2i", 0.4668, 0.4028, 0.8531], ["O", "2i", 0.2609, 0.6946, 0.5538], ["O", "2i", 0.3773, 0.7905, 0.6427], ["N", "2i", 0.0609, 0.3847, 0.736], ["N", "2i", 0.227, 0.3221, 0.0824], ["N", "2i", 0.3014, 0.79, 0.5605], ["N", "2i", 0.3304, 0.2232, 0.6613], ["H", "2i", 0.009, 0.7284, 0.8311], ["H", "2i", 0.0426, 0.3486, 0.248], ["H", "2i", 0.0703, 0.0378, 0.2155], ["H", "2i", 0.1454, 0.5102, 0.0749], ["H", "2i", 0.1518, 0.8408, 0.3612], ["H", "2i", 0.2538, 0.2238, 0.3979], ["H", "2i", 0.2848, 0.5841, 0.2551], ["H", "2i", 0.335, 0.0234, 0.5468], ["H", "2i", 0.3416, 0.5819, 0.8856], ["H", "2i", 0.3447, 0.1424, 0.0533], ["H", "2i", 0.412, 0.5808, 0.3419], ["H", "2i", 0.426, 0.4548, 0.2945], ["H", "2i", 0.4556, 0.7893, 0.1369], ["S", "2i", 0.0953, 0.7865, 0.0544], ["S", "2i", 0.2412, 0.3818, 0.6174], ["S", "2i", 0.2531, 0.0076, 0.8557]]}}, "measured": ["Measured at an unlisted temperature: a = 8.097 Å, b = 10.855 Å, c = 10.855 Å, α = 72.18°, β = 73.52° and γ = 73.52° (Acta Crystallographica E, 2006; COD 2210919). The relaxed volume is 5.6% smaller. In the measured cell, the relaxed fractional coordinates put every atom but H within 0.10 Å of its measured place, and every H within 0.46 Å. A measured place of H is often rough, above all where it was found with X-rays, which hardly see H and put it too near the atom that it is bonded to."], "notes_on_the_results": {"notes": ["DFT reaches this structure both by itself and after a learned potential has taken the relaxation's first steps. No distortion of lower symmetry was looked for, except any that an order of spins or orbitals brings, so the crystal may be unstable against one.", "With a gap as narrow as this crystal's, r²SCAN+rVV10 can put the wrong valley lowest, as it does in Ge.", "Its volume ends 6% smaller than in the measured structure from which it began. The calculation leaves out thermal and zero-point expansion.", "The strongest bonds, judged by their lengths, form separate C₁₃H₁₃O₂N₂ and NiC₄N₄S₆ groups, and the shortest contact between those is N–H at 2.35 Å. Between atoms other than H it is N–N at 3.10 Å.", "The formation energy is relative to ferromagnetic fcc Ni, graphite, O₂ molecules, N₂ molecules, H₂ molecules and orthorhombic S₈.", "No lower state came from starting with parallel spins.", "Other spin states of Ni were relaxed from the one that is given, of a net 0 μB per Ni, with any net moment held. They kept its symmetry, so another distortion could lower them. The state of 2 μB lies 642 meV per Ni higher.", "The band gap is direct, at the zone-boundary point k = (0, 0, 0.5). Here k is in the reciprocal axes of the conventional cell.", "In r²SCAN+rVV10, a gap as narrow as this crystal's is often half the real one, or less."]}, "run_times": {"relaxation_and_ground_state": ["The learned potential PET-OMat, first guess at the structure, which DFT may not use (75 atoms): 59 s on 4 vCPUs (AMD EPYC).", "r²SCAN+rVV10 single point, 7 runs (75 atoms): from 11 s (18 k-points, light settings) to 2.5 min (60 k-points, spin-polarised) on 16 vCPUs (Intel Xeon), summing to 7.0 min.", "r²SCAN+rVV10 relaxation, 7 runs (75 atoms): from 18 s (24 k-points, 2 steps) to 7.0 min (24 k-points, spin-polarised, 18 steps) on 16 vCPUs (Intel Xeon), summing to 13 min.", "r²SCAN+rVV10 single point with band energies, 2 runs (75 atoms, 36 k-points): 81 s (bands at 38 k-points) and 2.5 min (bands at 131 k-points) on 16 vCPUs (Intel Xeon).", "Together these used 6.5 vCPU-hours."]}}